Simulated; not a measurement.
{"formula": "Pt", "space_group": "Fm-3m", "property": "the elastic constants, and the bulk, shear and Young's moduli", "method": {"name": "small strains, starting from the crystal as relaxed in LAK", "program": "VASP 6.6.1", "run_in": "LAK", "as_run": ["VASP strained the relaxed crystal, in LAK."], "in_general": "The cell is strained slightly along each independent direction, its atoms are relaxed, and the elastic constants are read from the stresses, in the ground state's own method and magnetic order. The moduli are Hill's means for a dense polycrystal at 0 K. They say how a perfect crystal gives at first, and nothing of when it yields or breaks. Our DFT code, VASP or ABINIT gives the forces and stresses, and our own scripts fit the constants to them. Outside our DFT code they also relax the atoms, and they correct VASP's stress for its cutoff."}, "notes": ["VASP strained the relaxed crystal, in LAK."], "values": {"bulk_modulus_in_GPa": 208, "shear_modulus_in_GPa": 72, "Young's_modulus_in_GPa": 193}, "structure": {"cell": {"a": 4.014}, "sites": [["Pt", "4a", 0, 0, 0]], "relaxed_in": "LAK", "starting_structure": "a measured one from the Crystallography Open Database"}, "notes_on_the_results": {"notes": ["Elastic constants in GPa (atoms relaxed under strains of about 2%): C₁₁ = 285, C₁₂ = 169, C₄₄ = 82.8.", "A polycrystal, by Hill's mean: bulk modulus 208 GPa, shear modulus 71.9 GPa, Young's modulus 193 GPa, Poisson's ratio 0.34."]}, "run_times": {"this_calculation": ["The learned potential PET-OMat, finite-difference Hessian to precondition DFT's relaxation, 3 runs (1 atom): 1 s each on 4 vCPUs (AMD EPYC), summing to 3 s.", "VASP, LAK relaxation in a fixed cell for the elastic constants, 2 runs (1 atom, 29×29×29 k-mesh, spin-polarised, 1 step): 4.6 to 5.2 min each on 32 vCPUs.", "VASP, LAK relaxation in a fixed cell for the elastic constants (1 atom, 29×29×29 k-mesh, spin-polarised, 1 step): 65 s on 16 vCPUs (AMD EPYC).", "Together these used 5.5 vCPU-hours."]}}